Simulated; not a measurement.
{"formula": "Sc11Si10", "space_group": "I4/mmm", "property": "surface energy and work function", "of": {"face": "(0 0 1)", "terminations": ["Sc4Si8, with 4 Sc at 1.55 Å beneath it as cut", "4 Sc, with Si at 0.09 Å beneath it as cut"]}, "method": {"name": "r²SCAN on a slab", "program": "dft", "known_error": "In our r²SCAN tests, work functions were 0.2 eV too low on average and up to 0.7 (37 faces of 16 crystals), and five elements' mean surface energies within 21% of measurement; compounds' are untested."}, "notes": ["The surface stress is rough: in our test on one face of a metal, it went from 0.8 to 1.9 N/m with the mesh and the thickness.", "The cut breaks 31.2 Sc–Si (2.72 to 3.16 Å) and 19.5 Sc–Sc (3.11 to 3.58 Å) bonds per nm², for the two new faces together.", "The slab's two sides differ, so its energy and stress are their means, and any pair of numbers is in the order of the terminations.", "The slab is bare and stoichiometric. A learned potential (PET-OMat) chose its cut and starting positions, from which r²SCAN relaxed it, with its middle held. A reconstruction may have been missed, and no other thickness was tried."], "structure": {"cell": {"a": 10.12, "c": 15.104}, "sites": [["Sc", "4e", 0, 0, 0.3371], ["Sc", "8h", 0.1812, 0.1812, 0], ["Sc", "16n", 0, 0.2517, 0.1883], ["Sc", "16n", 0, 0.3236, 0.3972], ["Si", "4d", 0, 0.5, 0.25], ["Si", "4e", 0, 0, 0.109], ["Si", "8h", 0.3813, 0.3813, 0], ["Si", "8i", 0.3667, 0, 0], ["Si", "16m", 0.2086, 0.2086, 0.3186]], "relaxed_in": "r²SCAN", "starting_structure": "a guess, made by putting other elements into another crystal's structure, and relaxing or resizing it with learned potentials", "slab": {"atoms": 84, "thickness_A": 15.1, "surface_cell": {"a": 10.12, "b": 10.12, "gamma": 90.0}}}, "values": {"mean_surface_energy_J_per_m2": 1.43, "work_function_eV": [4.24, 3.16], "mean_tensile_surface_stress_averaged_over_directions_N_per_m": 0.8, "outer_atoms_move_out_from_slab_middle_A": [{"Si": {"least": -0.14, "greatest": 0.03}, "Sc": -0.23}, {"Sc": 0.02}]}, "ground_state": {"method": "r²SCAN", "program": "dft", "energy_above_hull_meV_per_atom": 51, "magnetic_order": "none"}, "notes_on_the_results": {"notes": ["Another cut of this face gives 1.51 J/m², as the mean of its two sides."]}, "run_times": {"this_property": ["The learned potential PET-OMat, first guess at the structure, which DFT may not use (42 atoms): 9 s on 4 vCPUs (AMD EPYC).", "The learned potential PET-OMat, screening and relaxations of candidate slabs, 5 runs: from 58 s (at most 112 atoms, 1 face) to 4.9 min (at most 200 atoms, 8 faces) on 16 vCPUs, summing to 10 min.", "r²SCAN relaxation in a fixed cell, 6 runs (84 atoms, 16 k-points, cell with vacuum): from 79 s (7 steps) to 2.9 min (6 steps) on 16 vCPUs, summing to 12 min.", "r²SCAN single point, 9 runs: from 56 s (42 atoms, 324 k-points) to 3.0 min (84 atoms, 36 k-points, cell with vacuum) on 16 vCPUs, summing to 16 min.", "Together these used 10 vCPU-hours.", "These runs were for 6 cuts of its faces together."]}}